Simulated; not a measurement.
{"formula": "In2VF6", "space_group": "P2_1/c", "property": "relaxed structure and formation energy", "method": {"name": "r²SCAN", "program": "dft", "known_error": "On oxides and halides in our tests, it missed measured formation enthalpies by 0.07 eV per atom and volumes by 1% on average. Its competing phases and elements may have used any of our builds. Put on one zero, their energies agreed within 0.13 meV per atom in nine of ten, but about one magnetic run in fifty ended in another state."}, "notes": ["The hull is built from a list of measured and predicted phases of these elements, in the same method. Most of those were relaxed by a learned potential and then loosely by DFT, which in a few left the potential's cell as it was.", "In our tests the cohesive energies of 22 transition metals missed by 0.4 eV per atom on average, and a compound carries its elements' errors in proportion.", "A label such as F1 counts that element's sites, in the structure's order.", "The formation energy is relative to tetragonal In, bcc V and F₂ molecules.", "Its gap is called direct or indirect in the zone of the magnetic cell, which is twice as large as the crystal's primitive cell and folds its bands.", "r²SCAN can choose the wrong magnetic order, or give one to a crystal that really has none."], "caution": "Some of these results are doubtful; see the notes after them.", "structure": {"cell": {"a": 5.851, "b": 7.597, "c": 8.678, "beta": 127.64}, "sites": [["In", "4e", 0.2199, 0.0347, 0.7165], ["V", "2a", 0, 0, 0], ["F", "4e", 0.0531, 0.6393, 0.7022], ["F", "4e", 0.2571, 0.1733, 0.1866], ["F", "4e", 0.3291, 0.5989, 0.5148]], "relaxed_in": "r²SCAN", "before_relaxation": {"source": "a calculated one from the Alexandria database", "space_group": "P2_1/c", "cell": {"a": 5.919, "b": 7.645, "c": 9.011, "beta": 128.64}, "sites": [["In", "4e", 0.2095, 0.0341, 0.7174], ["V", "2a", 0, 0, 0], ["F", "4e", 0.062, 0.6462, 0.7007], ["F", "4e", 0.2724, 0.1718, 0.1887], ["F", "4e", 0.3309, 0.5993, 0.5139]]}}, "values": {"formation_energy_eV_per_atom": -2.617, "energy_above_hull_meV_per_atom": 93, "cohesive_energy_eV_per_atom": 4.25, "band_gap_eV": 0.28, "gap_is_direct": false, "least_direct_gap_eV": 0.29, "density_g_per_cm3": 4.29, "volume_Å3_per_atom": 16.97, "magnetic_order": "antiferromagnetic", "kind_of_order_is_decided_in_this_method": true, "net_moment_μB_per_formula_unit": 0.0, "dimensions_of_bonding": 3, "is_polar": false, "nearest_neighbours_Å": {"V–F": 1.91, "In–F": 2.25}, "neighbours": {"In": "4 F (1 at 2.25, 2 at 2.26 and 1 at 2.47 Å) and 1 In at 3.04 Å [InF₄, all to one side, with angles of 66 to 123°]", "V": "6 F (4 at 1.91 and 2 at 2.00 Å) [VF₆ octahedron, angles 83 to 97°]", "F1": "1 V at 1.91 Å and 1 In at 2.25 Å (V–F–In 110°)", "F2": "1 V at 1.91 Å and 1 In at 2.26 Å (V–F–In 134°)", "F3": "1 V at 2.00 Å and 2 In at 2.26 and 2.47 Å"}, "shortest_distances_of_other_pairs_Å": {"In–V": 3.41}, "lowest_mixture_of_other_formulas": [{"formula": "InVF4", "space_group": "C2/c", "share_of_atoms": 0.667, "formation_energy_eV_per_atom": -2.816, "structure_is_from": "Alexandria"}, {"formula": "InF2", "space_group": "C2/c", "share_of_atoms": 0.333, "formation_energy_eV_per_atom": -2.498, "structure_is_from": "Alexandria"}], "energy_above_that_mixture_meV_per_atom": 93}, "notes_on_the_results": {"notes": ["DFT reaches this structure both by itself and after a learned potential has taken the relaxation's first steps. No distortion of lower symmetry was looked for, except any that an order of spins or orbitals brings, so the crystal may be unstable against one.", "Through its 4 F, In shares edges with 1 In and 1 V, and corners with 2 V. Through its 6 F, V shares edges with 2 In, and corners with 4 In.", "Another structure of this formula, one built by analogy with a form of Tl₂VF₆, in space group Fm-3m, lies 63 meV per atom above the crystal.", "Without a U, the gap in r²SCAN of a compound with moments on an open d shell can be several times too narrow."]}, "run_times": {"relaxation_and_ground_state": ["The learned potential PET-OMat, first guess at the structure, which DFT may not use (18 atoms): 11 s on 4 vCPUs (AMD EPYC).", "r²SCAN single point, 3 runs (18 atoms): from 24 s (90 k-points, light settings) to 2.5 min (36 k-points, spin-polarised) on 4 vCPUs (Intel Xeon), summing to 3.4 min.", "r²SCAN single point, 17 runs (spin-polarised): from 10 s (18 atoms, 120 k-points, light settings) to 1.7 min (18 atoms, 288 k-points) on 16 vCPUs, summing to 9.9 min.", "r²SCAN relaxation, 5 runs (spin-polarised): from 38 s (18 atoms, 126 k-points, 2 steps) to 2.0 min (18 atoms, 120 k-points, 11 steps) on 16 vCPUs, summing to 5.5 min.", "r²SCAN single point with band energies, 2 runs (36 atoms, 160 k-points, spin-polarised): 1.8 min (bands at 14 k-points) and 3.9 min (bands at 98 k-points) on 16 vCPUs.", "Together these used 5.9 vCPU-hours."]}}